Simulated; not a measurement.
{"formula": "TiMn2B2", "space_group": "I4/mmm", "property": "relaxed structure and formation energy", "method": {"name": "r²SCAN", "program": "dft", "known_error": "On magnetic metals in our tests, it missed measured formation enthalpies by 0.08 eV per atom and volumes by 2% on average. Its competing phases and elements may have used any of our builds. Put on one zero, their energies agreed within 0.13 meV per atom in nine of ten, but about one magnetic run in fifty ended in another state."}, "notes": ["The hull is built from a list of measured and predicted phases of these elements, in the same method. Most of those were relaxed by a learned potential and then loosely by DFT, which in a few left the potential's cell as it was.", "In our tests the cohesive energies of 22 transition metals missed by 0.4 eV per atom on average, and a compound carries its elements' errors in proportion.", "The states at the Fermi level are averaged over about 0.1 eV.", "Our list of phases has no other structure of this formula, so none was compared.", "r²SCAN can give a metal moments that are too large, or that the real one lacks, and can choose the wrong order."], "structure": {"cell": {"a": 3.354, "c": 8.957}, "sites": [["Ti", "2a", 0, 0, 0], ["Mn", "4d", 0, 0.5, 0.25], ["B", "4e", 0, 0, 0.4035]], "relaxed_in": "r²SCAN", "before_relaxation": {"source": "a guess, made by putting other elements into a known structure and scaling its cell", "space_group": "I4/mmm", "cell": {"a": 3.423, "c": 8.432}, "sites": [["Ti", "2a", 0, 0, 0], ["Mn", "4d", 0, 0.5, 0.25], ["B", "4e", 0, 0, 0.3858]]}}, "values": {"formation_energy_eV_per_atom": -0.456, "energy_above_hull_meV_per_atom": 213, "cohesive_energy_eV_per_atom": 5.16, "band_gap_eV": 0.0, "states_at_fermi_level_per_eV_per_atom": 0.6, "unenhanced_sommerfeld_coefficient_mJ_per_K2_per_mol_of_atoms": 1.42, "density_g_per_cm3": 5.91, "volume_Å3_per_atom": 10.08, "magnetic_order": "antiferromagnetic", "kind_of_order_is_decided_in_this_method": true, "net_moment_μB_per_formula_unit": 0.0, "dimensions_of_bonding": 3, "is_polar": false, "nearest_neighbours_Å": {"B–B": 1.73, "Mn–B": 2.17, "Ti–B": 2.52}, "neighbours": {"Ti": "8 B at 2.52 Å, 8 Mn at 2.80 Å and 4 Ti at 3.35 Å", "Mn": "4 B at 2.17 Å, 4 Mn at 2.37 Å and 4 Ti at 2.80 Å [MnB₄ tetrahedron, angles 101 to 114°]", "B": "1 B at 1.73 Å, 4 Mn at 2.17 Å and 4 Ti at 2.52 Å"}, "lowest_mixture_of_other_formulas": [{"formula": "TiB2", "space_group": "P6/mmm", "share_of_atoms": 0.6, "formation_energy_eV_per_atom": -1.115, "structure_is_from": "the Materials Project"}, {"formula": "Mn", "share_of_atoms": 0.4}], "energy_above_that_mixture_meV_per_atom": 213}, "notes_on_the_results": {"notes": ["DFT reaches this structure both by itself and after a learned potential has taken the relaxation's first steps. No distortion of lower symmetry was looked for, except any that an order of spins or orbitals brings, so the crystal may be unstable against one.", "The formation energy is relative to ω-Ti (lower in r²SCAN than its usual form), antiferromagnetic δ-Mn (lower in r²SCAN than its usual form) and α-rhombohedral B."]}, "run_times": {"relaxation_and_ground_state": ["The learned potential PET-OMat, first guess at the structure, which DFT may not use (5 atoms): 8 s on 4 vCPUs (AMD EPYC).", "r²SCAN single point, 16 runs: from 5 s (5 atoms, 200 k-points, spin-polarised) to 17 s (10 atoms, 432 k-points, spin-polarised, light settings) on 4 vCPUs (AMD EPYC), summing to 2.8 min.", "r²SCAN single point, 3 runs (spin-polarised, light settings): from 8 s (10 atoms, 576 k-points) to 12 s (20 atoms, 288 k-points) on 16 vCPUs (AMD EPYC), summing to 32 s.", "r²SCAN relaxation, 4 runs (5 atoms, spin-polarised): from 8 s (256 k-points, 3 steps) to 17 s (864 k-points, 7 steps) on 4 vCPUs (AMD EPYC), summing to 52 s.", "r²SCAN relaxation, 4 runs (spin-polarised): from 9 s (5 atoms, 1,728 k-points, 5 steps) to 16 s (10 atoms, 480 k-points, 8 steps) on 16 vCPUs (AMD EPYC), summing to 48 s.", "r²SCAN single point (5 atoms, 864 k-points, spin-polarised, light settings): 10 s on 4 vCPUs (AMD EPYC).", "r²SCAN single point with band energies (5 atoms, 1,728 k-points, bands at 348 k-points, spin-polarised): 12 s on 16 vCPUs (AMD EPYC).", "Together these used 40 vCPU-minutes."]}}